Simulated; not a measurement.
{"formula": "YTaO4", "space_group": "C2/c", "property": "electronic permittivity and Born charges", "method": {"name": "HSE06 perturbation theory, with the ions held, on the structure from r²SCAN", "program": "dft", "known_error": "In our tests of HSE06 on 19 crystals without moments, the electronic permittivity was typically 2% from the measured one, and at worst 35% too low."}, "notes": ["The indices and the reflectance, at normal incidence, hold well below the gap and above the vibrations, and the polarisability is by Clausius and Mossotti's relation. A single permittivity is a mean over directions, and the single index and the reflectance follow from the mean electronic permittivity. The principal indices are listed lowest first, and the birefringence is their spread.", "Tensors have x along a and y in the plane of a and b, and a Born tensor is that of the atom at its site's listed position, with a row for each direction of the field. An element's sites are numbered in the structure's order.", "The structure's stability wasn't tested in HSE06.", "The values leave out spin–orbit coupling.", "The remaining notes are on the crystal's structure and ground state.", "In a wide-gap oxide of Ti, V, Nb, Ta, Mo or W, the gap in r²SCAN is typically 0 to 15% below the measured edge of absorption, by our tests."], "structure": {"cell": {"a": 6.991, "b": 10.968, "c": 5.06, "beta": 130.66}, "sites": [["Y", "4e", 0, 0.1315, 0.25], ["Ta", "4e", 0, 0.6019, 0.25], ["O", "8f", 0.1575, 0.2903, 0.6608], ["O", "8f", 0.2426, 0.4685, 0.2117]], "relaxed_in": "r²SCAN", "starting_structure": "a calculated one from the Materials Project"}, "values": {"electronic_permittivity": 4.07, "refractive_index": 2.02, "principal_refractive_indices": [1.976, 1.991, 2.087], "birefringence": 0.111, "reflectance_below_the_gap": 0.114, "electronic_polarisability_Å3_per_formula_unit": 8.89, "electronic_permittivity_tensor": [[4.21, 0, -0.21], [0, 3.96, 0], [-0.21, 0, 4.05]], "born_charges_e": [{"site": "Y", "mean": 4.12, "tensor": [[4.36, 0, 0.04], [0, 3.83, 0], [0.37, 0, 4.16]]}, {"site": "Ta", "mean": 5.53, "tensor": [[5.79, 0, -0.83], [0, 5.4, 0], [-1.21, 0, 5.38]]}, {"site": "O1", "mean": -2.41, "tensor": [[-3.18, 0.94, 0.33], [0.94, -2.52, -0.53], [0.38, -0.45, -1.53]]}, {"site": "O2", "mean": -2.41, "tensor": [[-1.9, 0.22, 0.06], [0.15, -2.09, -0.51], [0.04, -0.59, -3.24]]}]}, "ground_state": {"method": "r²SCAN", "program": "dft", "energy_above_hull_meV_per_atom": 0, "magnetic_order": "none"}, "run_times": {"this_property": ["HSE06 single point (12 atoms, 3×3×3 k-mesh): 20 s on 16 vCPUs (Intel Xeon).", "HSE06 DFPT permittivity and Born charges with their ground state (12 atoms, 3×3×3 k-mesh, 4×4×4 k-mesh for the field's response in a reduced basis, 3×3×3 k-mesh for the exact exchange in that response): 11 min on 16 vCPUs (AMD EPYC).", "Together these used 3.0 vCPU-hours."]}}